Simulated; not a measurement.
{"formula": "BaBiO3", "space_group": "C2/m", "property": "spin–orbit splittings at the band edges", "method": {"name": "r²SCAN with spin–orbit coupling", "program": "dft", "known_error": "In our tests on 11 semiconductors with no atom heavier than tellurium, r²SCAN's split-off energies were typically 5% under the measured ones (in Carrier and Wei, arXiv:cond-mat/0403409), while its gaps are usually too narrow, and its spin splittings have had only one test against measurement (Sakano et al., arXiv:1205.3005)."}, "notes": ["The bands, and so the gap, were made self-consistent with spin–orbit coupling, with no atom moved.", "The crystal has an inversion, which with time reversal keeps every level twofold, so no band's spins are split.", "Coordinates of k are in the reciprocal axes of the conventional cell."], "caution": "Some of these results are doubtful; see the notes after them.", "values": {"r²SCAN_gap_without_the_coupling_eV": 0.29, "r²SCAN_gap_with_the_coupling_eV": 0.22, "valence_top_at": "near k = (0, 0.49, 0.5)", "conduction_bottom_at": "zone-boundary point k = (0, 0, 0.5)", "valence_spin_splitting_meV": 0, "valence_spin_splitting_coefficient_α_eV_Å": 0, "conduction_spin_splitting_meV": 0, "conduction_spin_splitting_coefficient_α_eV_Å": 0}, "structure": {"cell": {"a": 10.641, "b": 6.15, "c": 6.207, "beta": 125.33}, "sites": [["Ba", "4i", 0.2489, 0, 0.7425], ["Bi", "2a", 0, 0, 0], ["Bi", "2d", 0, 0.5, 0.5], ["O", "4i", 0.2606, 0, 0.1886], ["O", "8j", 0.0396, 0.2577, 0.3011]], "relaxed_in": "r²SCAN", "starting_structure": "a measured one from the Crystallography Open Database"}, "ground_state": {"method": "r²SCAN", "program": "dft", "energy_above_hull_meV_per_atom": 0, "magnetic_order": "none"}, "notes_on_the_results": {"notes": ["In so narrow a gap the coupling may have inverted the bands, which this calculation doesn't check.", "Without the coupling, neither edge is a threefold level that lies clear of the other bands, so no split-off energy is given.", "The remaining notes are on the crystal's structure and ground state.", "In r²SCAN, a gap as narrow as this crystal's is often half the real one, or less."]}, "run_times": {"this_property": ["r²SCAN+SOC single point with band energies (10 atoms, 96 k-points, with a search for the band edges): 2.7 min on 16 vCPUs (AMD EPYC)."]}}